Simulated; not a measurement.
{"formula": "Zn2CoWO6", "space_group": "R3", "property": "effective masses", "method": {"name": "r²SCAN+U without spin–orbit coupling or phonons, as the bare bands' conductivity masses, averaged over each edge's carriers at 300 K", "program": "The DFT code and BoltzTraP2 26.3.1"}, "notes": ["A carrier's mass is the harmonic mean over directions.", "The distance to the next band is the least at one k-point, among the states within 0.1 eV of the edge.", "Spin–orbit coupling on its heavy atoms can change the masses markedly.", "The moments are held in their order, which a real crystal may have lost at 300 K. Another order, even of nearly the same energy, can halve or double a heavy mass.", "These masses can depend strongly on the U, and with the same U two codes differed by a quarter in one of our tests. Real carriers in such a crystal may hop as small polarons, which are left out.", "The remaining notes are on the crystal's structure and ground state.", "In our tests on oxides, the gap in r²SCAN with a U missed measured ones by 0.5 eV on average, and was about as often too wide as too narrow.", "r²SCAN+U can choose the wrong magnetic order, or give one to a crystal that really has none."], "caution": "Some of these results are doubtful; see the notes after them.", "values": {"electron_mass_mₑ": 1.8, "electron_masses_by_direction_mₑ": {"in the ab plane": 1.3, "along c": 20}, "electron_density_of_states_mass_mₑ": 5.0, "effective_density_of_conduction_states_at_300_K_per_cm3": 2.8e+20, "distance_to_the_next_conduction_band_of_its_spin_eV": 0.08, "hole_mass_mₑ": 3.8, "hole_masses_by_direction_mₑ": {"in the ab plane": 3.0, "along c": 7.8}, "hole_density_of_states_mass_mₑ": 7.0, "effective_density_of_valence_states_at_300_K_per_cm3": 4.6e+20, "distance_to_the_next_valence_band_of_its_spin_eV": 0.18}, "structure": {"cell": {"a": 5.184, "c": 13.844}, "sites": [["Zn", "3a", 0, 0, 0], ["Zn", "3a", 0, 0, 0.4615], ["Co", "3a", 0, 0, 0.7104], ["W", "3a", 0, 0, 0.2123], ["O", "9b", 0.0147, 0.6451, 0.9469], ["O", "9b", 0.0493, 0.3677, 0.783]], "relaxed_in": "r²SCAN+U (U = 2.3 eV on Co and 3 eV on W)", "starting_structure": "a calculated one from the Alexandria database"}, "ground_state": {"method": "r²SCAN+U", "program": "dft", "energy_above_hull_meV_per_atom": 57, "magnetic_order": "antiferromagnetic"}, "notes_on_the_results": {"notes": ["The magnetic cell is twice as large as the crystal's primitive cell. That folds the bands, so the next band can be the same one, brought from another wavevector."], "on_the_method": {"known_error": "We have no test on magnets or on bands as narrow as its holes', whose masses depend strongly on the functional and the U, and whose real carriers often hop as small polarons."}}, "run_times": {"this_property": ["r²SCAN+U single point with band energies, 5 runs (20 atoms, 196 k-points, spin-polarised): from 20 s (bands at 46 k-points) to 92 s (bands at 320 k-points) on 16 vCPUs (AMD EPYC), summing to 5.6 min.", "BoltzTraP2, band interpolation and Boltzmann transport (20 atoms, 16 bands, 562 irreducible k-points): 13 s on 4 vCPUs (AMD EPYC).", "Together these used 90 vCPU-minutes."]}}